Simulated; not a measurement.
{"formula": "Mo2Ni3P", "space_group": "P6_3/mmc", "property": "magnetic moments under pressure", "method": {"name": "r²SCAN, from cells of slightly less and more volume with the shape and atoms relaxed, at 0 K", "program": "dft", "known_error": "In our tests of r²SCAN on three strongly magnetic metals, the net moment's fall with pressure was within 12% of the measured one in two of them, but three times too small in YFe₂, and in 29 crystals whose d ln m/d ln V was 1 or more, another meta-GGA found no magnetic order in half, and typically differed by a factor of two in the rest."}, "caution": "The crystal's structure or ground state is in some doubt; see the notes after the results.", "structure": {"cell": {"a": 4.722, "c": 7.342}, "sites": [["Mo", "4f", "1/3", "2/3", 0.0643], ["Ni", "6h", 0.832, 0.664, 0.25], ["P", "2a", 0, 0, 0]], "relaxed_in": "r²SCAN", "starting_structure": "a calculated one from the Materials Project"}, "values": {"log_moment_slope_with_log_volume": 1.21, "hydrostatic_bulk_modulus_GPa": 271}, "ground_state": {"method": "r²SCAN", "program": "dft", "energy_above_hull_meV_per_atom": 0, "magnetic_order": "ferromagnetic", "kind_of_order_is_decided_in_this_method": false}, "notes_on_the_results": {"notes": ["With 2% less and more volume (steps of 0.02 in ln V), and the shape and atoms relaxed, in the same magnetic order, the pressure changes by +5.68 and −5.17 GPa, which is a bulk modulus of 271 GPa. Each 1% of volume changes a by 0.35% and c by 0.29%.", "The integral of the spin density's size, which is 0.24 μB per atom, changes by −2.48% when squeezed and by +2.35% when stretched, so d ln m/d ln V is 1.21. The net moment changes by −0.027 and +0.025 μB per formula unit.", "The remaining notes are on the crystal's structure and ground state.", "The magnetic order is undecided, since the lowest states are too close to rank with confidence. DFT often gives a metal weak moments that the real one lacks, so this one's may not be real."]}, "run_times": {"this_property": ["r²SCAN relaxation in a fixed cell, 5 runs (12 atoms, 847 k-points, spin-polarised): from 13 s to 43 s (both of those: 3 steps) on 16 vCPUs, summing to 2.5 min."]}}